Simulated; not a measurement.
{"what": "Decomposition of cyclo[C(CH(CH3)2)CH2CH2C(CH3)CHCH] in the gas", "formula": "C10H16", "about": "The first step by which one uncharged molecule falls into two, in the gas, which competes with atomic layer deposition. Routes of several steps, chains of radicals, reactions between molecules and those on surfaces weren't searched, and any of them can be far faster. The molecule is a precursor, a co-reactant or a possible by-product of a cycle that deposits a conductor, and may never have been made. Formulas show which atoms are joined, and no multiple bonds.", "method": {"program": "The DFT code, in Gaussian basis sets, with all electrons and scalar relativity (X2C), but for the values that are marked as in plane waves.", "search": "The learned potential OrbMol-v2 searched each species' shapes, conformers and spins. It also ranked the breaking of every bond outside a ring, and the usual eliminations, in which an atom or group moves through a ring of up to six to another that then leaves. It sought the saddles of up to six with low products. DFT followed the loss of each ligand from a metal, and what the potential found likeliest of the rest. Retro-ene steps, those that break two bonds of a ring, and most within one alkyl group weren't searched.", "structures": "The lowest few forms of each low spin, and the saddles, were relaxed in PBE0-D3(BJ), which also gave the harmonic vibrations. That used x2c-TZVPPall on C and H, and the energies' basis on other atoms.", "energies": "Single points on those structures, each with a search for lower electronic states, in x2c-TZVPPall (quadruple zeta from K on) with added diffuse functions, and with no counterpoise correction. Open shells are unrestricted, and so is a singlet where that lowers it. Each species has the spin that is lowest in ωB97M-V, which is the main method, and a saddle has the molecule's. ωB97M(2) is a double hybrid, which can fail badly for a partly filled d shell.", "CCSD(T)": "On restricted Hartree–Fock orbitals, in x2c-TZVPPall, plus MP2's change on going to x2c-QZVPPall with added diffuse functions. Hf to Hg instead have cc-pwCVTZ-PP and cc-pwCVQZ-PP, with core potentials. The valence is correlated, with any shells just under it. It isn't extrapolated to a complete basis.", "plane_waves": "Four functionals that are used on metals' surfaces are shown for comparison, and enter no rate. They are PAW single points on the same structures and spins, with 10 Å or more between periodic images, and cutoffs centred on 510 or 570 eV. RPBE has no dispersion, and optB88-vdW is close kin to rev-vdW-DF2, so their agreement shows little.", "thermal_terms": "An ideal gas of rigid rotors with unscaled harmonic vibrations, in one conformer. The entropy of modes under about 100 cm⁻¹ is damped by Grimme's formula. All the methods share these terms, and the spin–orbit shift.", "charges_and_bond_orders": "Intrinsic charges come from the DFT code's own form of intrinsic atomic orbitals, and bond orders are Wiberg–Mayer indices in similar orbitals.", "rates": "A channel with a saddle has transition-state theory's rate, with no tunnelling. One without is a rough ceiling, as no path was calculated: the equilibrium constant, times the rate at which its products would rejoin at every collision of hard spheres 5 Å across. That ceiling and kT/h cap every channel. A barrier to rejoining, a change of spin or the need to line up can make the real rate lower by powers of ten. Each is then slowed to 100 Pa of N2 by Lindemann and Hinshelwood's formula, with strong collisions and harmonic states. They're forward rates alone, and an error of 10 kJ/mol changes one 8-fold at 300 °C. The shared entropies' error can be tenfold too, and isn't in the spread."}, "check_against_measurements": "On 36 measured main-group bond enthalpies (nearly all to H, halogens or alkyls, and none of them to Ga or In), ωB97M-V is off by a mean of 10 kJ/mol (3.1%), and passes the marks that were set beforehand. A check on 9 measured activation energies (of β-hydride elimination from alkyls of B, Al and Ga, and of the decay of SiH4, Si2H6 and GeH4) missed its marks, as only 5 gave a saddle in PBE0. With ωB97M-V added for such saddles, 9 of the same cases give one, and ωB97M-V is off by a mean of 10 kJ/mol (6.3%), and most on Si2H6, whose saddle lies under its products. Its changes between like molecules are 83% off, and too few are clear for a verdict. Against 5 measured rates of silanes' and aluminium alkyls' eliminations at high pressure, the rates were off by a mean factor of 18.1 in ωB97M-V, 19.8 in PBE0-D3(BJ) and 86.0 in r²SCAN-D4. As free-energy barriers, in ωB97M-V, 8 differences between them of over 0.2 eV (0.68 on average) were 29% off, and 100% had the right sign. So ωB97M-V missed our pass mark (tenfold, with differences under 50% off and 85% right in sign). No transition metal's rate was checked, nor the slowing at low pressure.", "searched": {"starts_of_the_molecule": 24, "channels_ranked_by_the_learned_potential": 19, "saddles_sought": 4, "saddles_that_it_found": 3}, "doubts": ["A molecule with a ring or a multiple bond often falls apart fastest by a shift of hydrogen, a retro-ene step or its ring's opening, which the total lacks.", "Some of these results are doubtful; see the notes after them."], "channels": [{"reaction": "cyclo[C(CH(CH3)2)CH2CH2C(CH3)CHCH] → cyclo[C(CH3)CH2CH2C(CHCH3)CHCH] + CH3", "how": "a covalent bond breaks", "products_less_the_molecule": {"enthalpy_at_298_K_kJ_per_mol": {"ωB97M-V": 284.9, "PBE0-D3(BJ)": 265.1, "r²SCAN-D4": 236.1, "ωB97M(2)": 291.4, "CCSD(T)": 284.2}, "agreement": "They agree on its sign, and span 55 kJ/mol, or 19% of ωB97M-V's.", "the_same_in_plane_waves": {"rev-vdW-DF2": 263.8, "r²SCAN+rVV10": 238.4, "optB88-vdW": 256.8, "RPBE": 223.1}, "PBE0-D3(BJ)_entropy_at_298_K_and_1_bar_J_per_mol_K": 180}, "ceiling_on_the_forward_rate_at_300_°C": {"log10_per_s_in_100_Pa_of_N2": {"ωB97M-V": -6.5, "PBE0-D3(BJ)": -4.7, "r²SCAN-D4": -2.1, "ωB97M(2)": -7.1, "CCSD(T)": -6.4}, "in_ωB97M-V": {"at_high_pressure": {"log10_per_s": -6.5, "Arrhenius_energy_kJ_per_mol": 285, "log10_of_the_prefactor_per_s": 19.5}, "log10_of_the_share_of_10_Pa_of_this_reactant_that_this_step_alone_would_split_at_equilibrium": -6.2}}}, {"reaction": "cyclo[C(CH(CH3)2)CH2CH2C(CH3)CHCH] → cyclo[C(CH(CH3)2)CHCH2C(CH3)CHCH] + H", "how": "a covalent bond breaks", "products_less_the_molecule": {"enthalpy_at_298_K_kJ_per_mol": {"ωB97M-V": 315.5, "PBE0-D3(BJ)": 297.3, "r²SCAN-D4": 289.2, "ωB97M(2)": 319.8, "CCSD(T)": 320.5}, "agreement": "They agree on its sign, and span 31 kJ/mol, or 10% of ωB97M-V's.", "the_same_in_plane_waves": {"rev-vdW-DF2": 304.9, "r²SCAN+rVV10": 289.7, "optB88-vdW": 301.7, "RPBE": 280.7}, "PBE0-D3(BJ)_entropy_at_298_K_and_1_bar_J_per_mol_K": 117}, "ceiling_on_the_forward_rate_at_300_°C": {"log10_per_s_in_100_Pa_of_N2": {"ωB97M-V": -12.0, "PBE0-D3(BJ)": -10.3, "r²SCAN-D4": -9.6, "ωB97M(2)": -12.3, "CCSD(T)": -12.4}, "in_ωB97M-V": {"at_high_pressure": {"log10_per_s": -12.0, "Arrhenius_energy_kJ_per_mol": 317, "log10_of_the_prefactor_per_s": 17.0}, "log10_of_the_share_of_10_Pa_of_this_reactant_that_this_step_alone_would_split_at_equilibrium": -9.2}}}, {"reaction": "cyclo[C(CH(CH3)2)CH2CH2C(CH3)CHCH] → cyclo[C(C(CH3)2)CH2CHC(CH3)CHCH] + H2", "how": "H moves from C to H through a ring of 6 atoms, and the bond between that H and C breaks", "products_less_the_molecule": {"enthalpy_at_298_K_kJ_per_mol": {"ωB97M-V": 112.9, "PBE0-D3(BJ)": 111.9, "r²SCAN-D4": 97.8, "ωB97M(2)": 113.1, "CCSD(T)": 107.5}, "agreement": "They agree on its sign, and span 15 kJ/mol, or 14% of ωB97M-V's.", "the_same_in_plane_waves": {"rev-vdW-DF2": 85.2, "r²SCAN+rVV10": 99.3, "optB88-vdW": 82.3, "RPBE": 73.1}, "PBE0-D3(BJ)_entropy_at_298_K_and_1_bar_J_per_mol_K": 128}, "saddle": {"notes": "It's the lowest of 16 tries with the learned potential, refined in PBE0-D3(BJ). Only the potential's own saddle, which lies close by, was followed downhill to both sides.", "over_the_molecule": {"enthalpy_at_298_K_kJ_per_mol": {"ωB97M-V": 453.6, "PBE0-D3(BJ)": 422.5, "r²SCAN-D4": 403.8, "ωB97M(2)": 454.3, "CCSD(T)": 456.8}, "agreement": "They agree on its sign, and span 53 kJ/mol, or 12% of ωB97M-V's.", "the_same_in_plane_waves": {"rev-vdW-DF2": 382.2, "r²SCAN+rVV10": 404.2, "optB88-vdW": 389.2, "RPBE": 400.8}, "PBE0-D3(BJ)_entropy_at_298_K_and_1_bar_J_per_mol_K": -1}, "in_PBE0-D3(BJ)": {"imaginary_wavenumber_cm⁻¹": 2775, "breaking": [{"bond": "C–H", "length_Å": 1.528, "PBE0_order": 0.36}, {"bond": "C–H", "length_Å": 1.523, "PBE0_order": 0.34}], "forming": [{"bond": "H–H", "length_Å": 1.01, "PBE0_order": 0.41}], "atoms_Å": "C 0.000 0.000 0.000; H 0.303 -0.710 0.777; H -1.045 -0.198 -0.238; H 0.097 1.001 0.421; C 0.876 -0.194 -1.187; C 2.145 0.440 -1.230; H 2.515 0.971 -0.363; C 2.633 0.694 -2.503; H 3.271 1.563 -2.636; C 2.154 -0.009 -3.638; C 1.376 0.826 -4.504; H 0.139 1.141 -3.664; C 1.814 2.237 -4.799; H 2.177 2.773 -3.927; H 0.996 2.813 -5.233; H 2.620 2.195 -5.540; C 0.643 0.198 -5.659; H -0.035 0.910 -6.130; H 0.070 -0.679 -5.368; H 1.385 -0.118 -6.401; C 1.516 -1.329 -3.243; H 2.257 -1.960 -2.738; H 1.144 -1.887 -4.100; C 0.429 -0.914 -2.301; H 0.057 0.391 -2.992; H -0.540 -1.400 -2.255"}}, "forward_rate_at_300_°C": {"log10_per_s_in_100_Pa_of_N2": {"ωB97M-V": -28.3, "PBE0-D3(BJ)": -25.5, "r²SCAN-D4": -23.8, "ωB97M(2)": -28.4, "CCSD(T)": -28.6}, "in_ωB97M-V": {"at_high_pressure": {"log10_per_s": -28.3, "Arrhenius_energy_kJ_per_mol": 459, "log10_of_the_prefactor_per_s": 13.5}, "log10_of_the_share_of_10_Pa_of_this_reactant_that_this_step_alone_would_split_at_equilibrium": -0.1}}}, {"reaction": "cyclo[C(CH(CH3)2)CH2CH2C(CH3)CHCH] → cyclo[C(C(CH2)(CH3))CH2CH2C(CH3)CHCH] + H2", "how": "an elimination", "products_less_the_molecule": {"enthalpy_at_298_K_kJ_per_mol": {"ωB97M-V": 112.8, "PBE0-D3(BJ)": 115.3, "r²SCAN-D4": 101.3, "ωB97M(2)": 111.9, "CCSD(T)": 106.1}, "agreement": "They agree on its sign, and span 14 kJ/mol, or 12% of ωB97M-V's.", "the_same_in_plane_waves": {"rev-vdW-DF2": 89.0, "r²SCAN+rVV10": 102.5, "optB88-vdW": 85.8, "RPBE": 79.5}, "PBE0-D3(BJ)_entropy_at_298_K_and_1_bar_J_per_mol_K": 122}, "saddle": "In 24 tries the learned potential found no saddle that joins these, which doesn't show that there is none. It has no rate."}, {"reaction": "cyclo[C(CH(CH3)2)CH2CH2C(CH3)CHCH] → cyclo[C(CH(CH3)2)CHCH2C(CH2)CHCH] + H2", "how": "an elimination", "products_less_the_molecule": {"enthalpy_at_298_K_kJ_per_mol": {"ωB97M-V": 124.0, "PBE0-D3(BJ)": 130.2, "r²SCAN-D4": 116.7, "ωB97M(2)": 123.7, "CCSD(T)": 116.8}, "agreement": "They agree on its sign, and span 14 kJ/mol, or 11% of ωB97M-V's.", "the_same_in_plane_waves": {"rev-vdW-DF2": 102.5, "r²SCAN+rVV10": 118.0, "optB88-vdW": 98.3, "RPBE": 92.3}, "PBE0-D3(BJ)_entropy_at_298_K_and_1_bar_J_per_mol_K": 123}, "saddle": "The learned potential found a saddle, but neither PBE0-D3(BJ) nor ωB97M-V gave one from it that joins these. It has no rate."}], "these_channels_together": {"conditions": "10 Pa of the vapour in 100 Pa of N2. In ωB97M-V at 300 °C the fastest is cyclo[C(CH(CH3)2)CH2CH2C(CH3)CHCH] → cyclo[C(CH3)CH2CH2C(CHCH3)CHCH] + CH3, which has only a ceiling. It's for single molecules, with no oligomer counted.", "fastest_of_them_at_300_°C": "the same in every method", "log10_of_the_ceiling_on_the_forward_rate_per_s": {"100 °C": {"ωB97M-V": -20.4, "PBE0-D3(BJ)": -17.6, "r²SCAN-D4": -13.6, "ωB97M(2)": -21.3, "CCSD(T)": -20.3}, "200 °C": {"ωB97M-V": -12.0, "PBE0-D3(BJ)": -9.8, "r²SCAN-D4": -6.6, "ωB97M(2)": -12.7, "CCSD(T)": -11.9}, "300 °C": {"ωB97M-V": -6.5, "PBE0-D3(BJ)": -4.7, "r²SCAN-D4": -2.1, "ωB97M(2)": -7.1, "CCSD(T)": -6.4}, "400 °C": {"ωB97M-V": -2.6, "PBE0-D3(BJ)": -1.1, "r²SCAN-D4": 1.1, "ωB97M(2)": -3.1, "CCSD(T)": -2.6}}, "spread_across_methods_in_powers_of_ten": {"100 °C": 7.7, "200 °C": 6.1, "300 °C": 5.0, "400 °C": 4.3}, "°C_at_which_the_ceiling_on_the_forward_rate_reaches_0.01_per_s": {"ωB97M-V": 420, "PBE0-D3(BJ)": 370, "r²SCAN-D4": 300, "ωB97M(2)": 435, "CCSD(T)": 420}, "°C_at_which_cyclo[C(CH(CH3)2)CH2CH2C(CH3)CHCH] → cyclo[C(CH3)CH2CH2C(CHCH3)CHCH] + CH3_alone_would_split_1%_of_10_Pa_of_its_reactant_at_equilibrium": {"ωB97M-V": 575, "PBE0-D3(BJ)": 515, "r²SCAN-D4": 430, "ωB97M(2)": 595, "CCSD(T)": 570}}, "species": [{"species": "cyclo[C(CH(CH3)2)CH2CH2C(CH3)CHCH]", "spin_in_ωB97M-V": "singlet", "in_PBE0-D3(BJ)": {"bond_lengths_Å": {"C–H": [1.08, 1.09, 1.1], "C–C": [1.34, 1.46, 1.49, 1.5, 1.52, 1.53]}, "dipole_moment_D": 0.68, "highest_filled_level_eV": -5.7, "orbital_gap_eV": 5.22, "zero_point_energy_kJ_per_mol": 617.3, "entropy_at_298_K_J_per_mol_K": 418, "atoms_Å": "C 0.000 0.000 0.000; H 0.045 -1.091 0.072; H -0.959 0.298 0.438; H 0.800 0.418 0.612; C 0.097 0.451 -1.415; C 1.048 1.274 -1.869; H 1.817 1.637 -1.194; C 1.056 1.745 -3.246; H 1.691 2.589 -3.488; C 0.322 1.150 -4.195; C 0.309 1.549 -5.643; H -0.745 1.695 -5.918; C 1.050 2.840 -5.940; H 0.668 3.670 -5.343; H 0.943 3.103 -6.994; H 2.118 2.738 -5.734; C 0.846 0.413 -6.517; H 0.768 0.673 -7.575; H 0.298 -0.517 -6.361; H 1.898 0.226 -6.289; C -0.487 -0.056 -3.799; H 0.145 -0.949 -3.907; H -1.328 -0.194 -4.485; C -0.988 0.032 -2.367; H -1.803 0.768 -2.300; H -1.419 -0.924 -2.061"}}, {"species": "CH3", "spin_in_ωB97M-V": "doublet", "in_PBE0-D3(BJ)": {"bond_lengths_Å": {"C–H": [1.08]}, "atoms_Å": "C 0.000 0.000 0.000; H 0.208 0.568 0.894; H -0.318 -1.029 0.076; H 0.110 0.460 -0.970"}}, {"species": "cyclo[C(CH3)CH2CH2C(CHCH3)CHCH]", "spin_in_ωB97M-V": "doublet", "in_PBE0-D3(BJ)": {"bond_lengths_Å": {"C–H": [1.08, 1.09, 1.1], "C–C": [1.36, 1.37, 1.41, 1.42, 1.49, 1.5, 1.51, 1.52]}, "atoms_Å": "C 0.000 0.000 0.000; H 0.396 -0.284 0.974; H 0.104 -0.864 -0.664; H -1.075 0.174 0.113; C 0.675 1.193 -0.575; H 0.339 1.498 -1.562; C 1.656 1.936 0.003; C 2.196 1.698 1.293; H 1.749 0.950 1.934; C 3.303 2.421 1.770; H 3.606 2.280 2.803; C 4.054 3.236 0.970; C 5.270 3.942 1.449; H 5.471 3.736 2.501; H 5.173 5.027 1.325; H 6.151 3.646 0.868; C 3.691 3.344 -0.478; H 4.011 4.309 -0.880; H 4.255 2.582 -1.036; C 2.198 3.154 -0.703; H 1.678 4.033 -0.303; H 1.970 3.108 -1.770"}}, {"species": "cyclo[C(CH(CH3)2)CHCH2C(CH3)CHCH]", "spin_in_ωB97M-V": "doublet", "in_PBE0-D3(BJ)": {"bond_lengths_Å": {"C–H": [1.08, 1.09, 1.1], "C–C": [1.36, 1.41, 1.42, 1.49, 1.51, 1.52]}, "atoms_Å": "C 0.000 0.000 0.000; H 1.015 0.372 -0.181; H -0.686 0.560 -0.637; H -0.232 0.237 1.044; C -0.088 -1.463 -0.249; C -0.932 -2.008 -1.168; H -1.571 -1.348 -1.747; C -1.006 -3.394 -1.395; H -1.695 -3.774 -2.139; C -0.189 -4.291 -0.662; C -0.280 -5.776 -0.919; H 0.434 -6.259 -0.244; C -1.669 -6.316 -0.593; H -1.947 -6.094 0.438; H -1.704 -7.399 -0.732; H -2.426 -5.874 -1.245; C 0.119 -6.123 -2.350; H -0.569 -5.673 -3.070; H 1.123 -5.762 -2.577; H 0.099 -7.204 -2.504; C 0.670 -3.798 0.267; H 1.297 -4.481 0.831; C 0.803 -2.345 0.561; H 0.624 -2.158 1.634; H 1.852 -2.026 0.427"}}, {"species": "H", "spin_in_ωB97M-V": "doublet"}, {"species": "cyclo[C(C(CH3)2)CH2CHC(CH3)CHCH]", "spin_in_ωB97M-V": "singlet", "in_PBE0-D3(BJ)": {"bond_lengths_Å": {"C–H": [1.08, 1.09, 1.1], "C–C": [1.34, 1.35, 1.45, 1.46, 1.49, 1.5, 1.51]}, "atoms_Å": "C 0.000 0.000 0.000; H -0.307 -0.613 -0.847; H -0.316 1.030 -0.191; H -0.547 -0.340 0.884; C 1.476 -0.073 0.224; C 2.040 0.695 1.323; H 1.366 1.286 1.933; C 3.354 0.691 1.600; H 3.712 1.283 2.431; C 4.309 -0.074 0.830; C 5.635 -0.092 1.087; C 6.305 0.663 2.188; H 7.065 1.338 1.779; H 5.626 1.257 2.795; H 6.834 -0.026 2.855; C 6.548 -0.915 0.233; H 6.271 -1.975 0.251; H 6.504 -0.608 -0.818; H 7.584 -0.835 0.561; C 3.764 -0.889 -0.323; H 4.274 -0.599 -1.254; H 4.046 -1.945 -0.194; C 2.290 -0.809 -0.537; H 1.883 -1.387 -1.361"}}, {"species": "H2", "spin_in_ωB97M-V": "singlet", "in_PBE0-D3(BJ)": {"bond_lengths_Å": {"H–H": [0.74]}, "atoms_Å": "H 0.000 0.000 0.000; H -0.017 0.678 -0.309"}}, {"species": "cyclo[C(CH(CH3)2)CHCH2C(CH2)CHCH]", "spin_in_ωB97M-V": "singlet", "in_PBE0-D3(BJ)": {"bond_lengths_Å": {"C–H": [1.08, 1.09, 1.1], "C–C": [1.34, 1.45, 1.46, 1.5, 1.51, 1.53]}, "atoms_Å": "C 0.000 0.000 0.000; H -0.920 0.225 -0.527; H -0.086 -0.455 0.980; C 1.190 0.274 -0.545; C 1.298 0.936 -1.832; H 0.396 1.043 -2.425; C 2.455 1.466 -2.254; H 2.486 1.982 -3.207; C 3.669 1.423 -1.445; C 4.880 2.190 -1.907; H 5.659 2.036 -1.153; C 5.404 1.657 -3.238; H 4.668 1.784 -4.035; H 6.307 2.192 -3.538; H 5.642 0.594 -3.171; C 4.597 3.687 -1.993; H 3.825 3.902 -2.736; H 5.497 4.232 -2.286; H 4.255 4.078 -1.034; C 3.667 0.709 -0.316; H 4.564 0.657 0.293; C 2.488 -0.099 0.123; H 2.378 -0.067 1.209; H 2.701 -1.153 -0.114"}}, {"species": "cyclo[C(C(CH2)(CH3))CH2CH2C(CH3)CHCH]", "spin_in_ωB97M-V": "singlet", "in_PBE0-D3(BJ)": {"bond_lengths_Å": {"C–H": [1.08, 1.09, 1.1], "C–C": [1.34, 1.35, 1.45, 1.46, 1.49, 1.5, 1.51, 1.52]}, "atoms_Å": "C 0.000 0.000 0.000; H 0.724 -0.379 -0.708; H -0.188 -0.609 0.875; C -0.652 1.156 -0.180; C -1.652 1.609 0.842; H -1.685 0.915 1.680; H -1.403 2.601 1.228; H -2.656 1.672 0.415; C -0.443 1.994 -1.359; C -1.195 3.087 -1.599; H -1.966 3.383 -0.899; C -1.043 3.881 -2.801; H -1.808 4.614 -3.035; C 0.033 3.760 -3.589; C 0.269 4.597 -4.795; H 1.209 5.154 -4.703; H -0.538 5.312 -4.957; H 0.367 3.977 -5.692; C 1.102 2.793 -3.177; H 1.666 2.451 -4.049; H 1.821 3.337 -2.547; C 0.555 1.596 -2.413; H 1.387 1.046 -1.975; H 0.060 0.906 -3.110"}}], "relaxed_again_in_plane_waves": {"method": "From the same search, relaxed in rev-vdW-DF2 with the spin held, and with vibrations by finite differences. Its entropy is harmonic, at 1 bar, with softer modes raised to 50 cm⁻¹.", "species": [{"species": "cyclo[C(CH(CH3)2)CH2CH2C(CH3)CHCH]", "in_rev-vdW-DF2": {"spin": "singlet", "entropy_at_298_K_J_per_mol_K": 422, "wavenumbers_cm⁻¹_(imaginary_as_negative)": "68 79 154 188 198 230 257 283 307 328 371 420 430 490 513 577 674 741 758 818 862 876 900 926 941 951 980 1013 1031 1040 1074 1101 1108 1144 1162 1193 1224 1271 1284 1298 1309 1344 1351 1358 1363 1368 1411 1419 1424 1437 1439 1441 1453 1462 1600 1655 2858 2870 2874 2913 2937 2941 2952 2958 2962 3001 3006 3013 3015 3016 3055 3082"}}]}, "notes_on_the_results": {"doubts": ["The total lacks cyclo[C(CH(CH3)2)CH2CH2C(CH3)CHCH] → cyclo[C(C(CH2)(CH3))CH2CH2C(CH3)CHCH] + H2, which has no rate but may be faster.", "The total lacks cyclo[C(CH(CH3)2)CH2CH2C(CH3)CHCH] → cyclo[C(CH(CH3)2)CHCH2C(CH2)CHCH] + H2, which has no rate but may be faster."]}, "run_times": ["search over shapes, conformers and spins, with the learned potential OrbMol-v2, 2 runs (25 to 26 atoms): 47 to 48 s each on 16 vCPUs (AMD EPYC).", "rev-vdW-DF2 relaxations and vibrations in plane waves, in the DFT code (26 atoms): 2,719 s on 8 vCPUs (AMD EPYC).", "single points in four functionals in plane waves, in the DFT code, in which at least one calculation stopped for want of memory, 7 runs (22 to 26 atoms): 56 to 120 s each on 8 vCPUs (AMD EPYC).", "single points in four functionals in plane waves, in the DFT code, 7 runs (22 to 26 atoms): 95 to 186 s each on 16 vCPUs (AMD EPYC).", "PBE0-D3(BJ) relaxations and vibrations, in the DFT code, 6 runs (22 to 26 atoms): 91 to 202 s each on 8 vCPUs (AMD EPYC).", "single points in four functionals, with PBE0's charges and bond orders, in the DFT code, 7 runs (22 to 26 atoms): 98 to 375 s each on 8 vCPUs (AMD EPYC).", "survey of the ways to fall apart, with the learned potential OrbMol-v2 (26 atoms): 49 s on 16 vCPUs (AMD EPYC).", "CCSD(T) in a triple-zeta basis, and MP2 in a quadruple-zeta one, in the DFT code, 6 runs (22 to 26 atoms): 419 to 1,751 s each on 32 vCPUs (AMD EPYC).", "search over shapes, conformers and spins, with the learned potential OrbMol-v2, 6 runs (2 to 24 atoms): 13 to 69 s each on 4 vCPUs (AMD EPYC).", "PBE0-D3(BJ) relaxations and vibrations, in the DFT code, 3 runs (1 to 4 atoms): 3 to 8 s each on 4 vCPUs (AMD EPYC).", "single points in four functionals, with PBE0's charges and bond orders, in the DFT code, 3 runs (1 to 4 atoms): 4 to 8 s each on 4 vCPUs (AMD EPYC).", "CCSD(T) in a triple-zeta basis, and MP2 in a quadruple-zeta one, in the DFT code, 3 runs (1 to 4 atoms): 2 to 4 s each on 4 vCPUs (AMD EPYC).", "single points in four functionals in plane waves, in the DFT code, 4 runs (1 to 26 atoms): 44 to 287 s each on 8 vCPUs (AMD EPYC).", "CCSD(T) in a triple-zeta basis, and MP2 in a quadruple-zeta one, in the DFT code (25 atoms): 73 s on one H200.", "search for a saddle point, with the learned potential OrbMol-v2, 4 runs (26 atoms): 173 to 772 s each on 16 vCPUs (AMD EPYC).", "PBE0-D3(BJ) saddle search and vibrations, in the DFT code, 2 runs (26 atoms): 72 to 219 s each on 8 vCPUs (AMD EPYC).", "ωB97M-V saddle search, relaxations and vibrations, in the DFT code (26 atoms): 89 s on 16 vCPUs (AMD EPYC)."]}